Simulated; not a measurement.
{"material": "β-Al₀.₅Ga₁.₅O₃/β-AlIn₀.₅Ga₀.₅O₃ on β-Ga₂O₃(010)", "family": "junctions of β-Ga₂O₃'s alloys", "design": {"substrate": "beta-Ga2O3", "face": "010", "first": "beta-Al0.5Ga1.5O3", "second": "beta-AlIn0.5Ga0.5O3"}, "junction": "β-Al₀.₅Ga₁.₅O₃/β-AlIn₀.₅Ga₀.₅O₃ on β-Ga₂O₃(010)", "structure": "β-gallia", "substrate": "β-Ga₂O₃", "face": "(010)", "method": {"program": "dft", "version": "0.2.0 for most permittivities and relaxations of superlattices", "settings": "PAW at 520 eV. Each layer is relaxed in r²SCAN as a strained bulk crystal. Its band edges are those of a dielectric-dependent hybrid, which is PBE0 with its share of exact exchange set once to the inverse of the layer's electronic permittivity in r²SCAN. r²SCAN adds the shifts from a finer k-mesh and from spin–orbit coupling. The potentials at the atoms of an r²SCAN superlattice line up the two layers, whose middles are held while the interfaces relax, and the barriers are the mean of its two interfaces'."}, "check_against_measurements": {"summary": "The barrier for electrons was compared with 10 measured junctions of β-(Al,Ga)₂O₃ on β-Ga₂O₃ (Bhuiyan et al., 2020, 2021 and 2023; Wakabayashi et al., 2018), each a valence offset from photoemission plus measured gaps, with up to 52% Al, which was rounded to eighths. Its mean error was 0.07 eV in a value and 0.12 eV in a change between two junctions, but nine of the ten come from one laboratory and are uncertain by 0.15 to 0.2 eV, and four are on (100), which isn't offered here since its calculated value depends by up to 0.2 eV on where the alloy's cell is cut. The barrier for holes, on which the type of alignment rests, failed its check, and the face's effect, alloys with In or more Al, other substrates and the gaps are unchecked.", "properties": {"barrier for electrons": {"bar": "met", "least_change_taken_as_resolved": "0.2 eV"}}, "failed": {"barrier for holes": "an error in a change of 0.133 eV, against a bar of 0.06 and 0.125 for predicting no change"}}, "warnings": "An alloy is one small ordered cell, the interfaces are undoped, and the atoms don't vibrate. Whether a layer could be grown, or would relax its strain, separate or take another structure, is untested.", "definitions": "The barrier for electrons is the second layer's conduction edge less the first's, and that for holes is the first's valence edge less the second's. Of the four methods, the last is the result, and the only one that the check against measurements speaks of. The substrate only sets the lattice in the plane. Strain is positive under tension, against a lattice that in an alloy is interpolated linearly between calculated ones.", "barriers_from_the_first_layer_into_the_second_eV": {"r²SCAN": {"electrons": -0.398, "holes": 0.068}, "HSE06": {"electrons": -0.461, "holes": 0.062}, "dielectric-dependent hybrid": {"electrons": -0.438, "holes": 0.135}, "that hybrid with spin–orbit coupling": {"electrons": -0.438, "holes": 0.135}}, "calculated_alignment": "staggered (type II)", "layers": [{"material": "β-Al₀.₅Ga₁.₅O₃", "is_an_ordered_model_of_an_alloy": true, "strains_along_the_cell_vectors_in_the_plane_percent": [0.83, 0.92], "principal_strains_in_the_plane_percent": [0.82, 0.96], "strain_along_the_growth_percent": -0.83, "mean_bonds_A": {"Al–O": 1.945, "Ga–O": 1.995, "Ga–O in tetrahedra": 1.848}, "electronic_permittivity_r2scan": 3.57, "share_of_exact_exchange": 0.28, "orbitals_of_the_edges_r2scan": {"valence": {"O 2p": 0.983, "Ga 4p": 0.006, "Ga 3d": 0.006}, "conduction": {"O 2s": 0.303, "O 2p": 0.046, "Al 3s": 0.075, "Ga 4s": 0.559, "Ga 4p": 0.016}}, "gap_eV": {"r²SCAN": 3.278, "HSE06": 4.406, "dielectric-dependent hybrid": 5.439, "that hybrid with spin–orbit coupling": 5.44}, "structure_before_relaxing_A": {"symbols": ["O", "O", "O", "O", "O", "O", "O", "O", "O", "O", "O", "O", "Al", "Al", "Ga", "Ga", "Ga", "Ga", "Ga", "Ga"], "cell": [[5.809, 0.0, 0.0], [-2.925066, 11.899769, 0.0], [0.0, 0.0, 2.991042]], "positions": [[0.156354, 1.963462, 0.0], [2.764431, 2.05866, 0.0], [0.04208, 5.902285, 0.0], [2.841854, 5.997484, 0.0], [0.119503, 9.841109, 0.0], [2.72758, 9.936307, 0.0], [4.304387, 0.047599, 1.495521], [1.582036, 3.891225, 1.495521], [4.190113, 3.986423, 1.495521], [-1.306179, 7.913346, 1.495521], [1.301898, 8.008545, 1.495521], [-1.420453, 11.85217, 1.495521], [2.990452, 4.045922, 0.0], [-0.106518, 7.853848, 0.0], [1.356015, 1.903963, 1.495521], [1.527919, 9.995806, 1.495521], [4.354899, 1.070979, 0.0], [-1.470965, 10.82879, 0.0], [-0.008432, 4.878905, 1.495521], [2.892366, 7.020864, 1.495521]]}, "structure_after_relaxing_A": {"symbols": ["O", "O", "O", "O", "O", "O", "O", "O", "O", "O", "O", "O", "Al", "Al", "Ga", "Ga", "Ga", "Ga", "Ga", "Ga"], "cell": [[5.809, 0.0, 0.0], [-2.925066, 11.899769, 0.0], [0.0, 0.0, 2.982012]], "positions": [[0.155898, 1.981749, 0.0], [2.794061, 2.137197, 0.0], [0.035914, 5.950538, 0.0], [2.84802, 5.949231, 0.0], [0.089873, 9.762572, 0.0], [2.728036, 9.91802, 0.0], [4.297626, 0.031885, 1.491006], [1.61184, 3.928555, 1.491006], [4.146273, 4.044425, 1.491006], [-1.262339, 7.855344, 1.491006], [1.272094, 7.971214, 1.491006], [-1.413692, 11.867884, 1.491006], [2.977465, 4.0897, 0.0], [-0.093531, 7.810069, 0.0], [1.386395, 1.920402, 1.491006], [1.497539, 9.979367, 1.491006], [4.353545, 1.100213, 0.0], [-1.469611, 10.799557, 0.0], [-0.017654, 4.879998, 1.491006], [2.901588, 7.019771, 1.491006]]}}, {"material": "β-AlIn₀.₅Ga₀.₅O₃", "is_an_ordered_model_of_an_alloy": true, "strains_along_the_cell_vectors_in_the_plane_percent": [-0.17, -1.14], "principal_strains_in_the_plane_percent": [-1.73, 0.08], "strain_along_the_growth_percent": 0.96, "mean_bonds_A": {"In–O": 2.13, "Al–O": 1.974, "Al–O in tetrahedra": 1.788, "Ga–O in tetrahedra": 1.831}, "electronic_permittivity_r2scan": 3.44, "share_of_exact_exchange": 0.291, "orbitals_of_the_edges_r2scan": {"valence": {"O 2p": 0.969, "Al 3p": 0.019}, "conduction": {"O 2s": 0.266, "O 2p": 0.131, "In 5s": 0.223, "In 5p": 0.022, "Al 3s": 0.105, "Al 3p": 0.01, "Ga 4s": 0.237, "Ga 4p": 0.007}}, "gap_eV": {"r²SCAN": 2.948, "HSE06": 4.006, "dielectric-dependent hybrid": 5.136, "that hybrid with spin–orbit coupling": 5.138}, "structure_before_relaxing_A": {"symbols": ["O", "O", "O", "O", "O", "O", "O", "O", "O", "O", "O", "O", "In", "In", "Al", "Al", "Al", "Al", "Ga", "Ga"], "cell": [[5.809, 0.0, 0.0], [-2.925066, 11.899769, 0.0], [0.0, 0.0, 3.083412]], "positions": [[0.156354, 1.963462, 0.0], [2.764431, 2.05866, 0.0], [0.04208, 5.902285, 0.0], [2.841854, 5.997484, 0.0], [0.119503, 9.841109, 0.0], [2.72758, 9.936307, 0.0], [4.304387, 0.047599, 1.541706], [1.582036, 3.891225, 1.541706], [4.190113, 3.986423, 1.541706], [-1.306179, 7.913346, 1.541706], [1.301898, 8.008545, 1.541706], [-1.420453, 11.85217, 1.541706], [2.990452, 4.045922, 0.0], [-0.106518, 7.853848, 0.0], [1.356015, 1.903963, 1.541706], [1.527919, 9.995806, 1.541706], [4.354899, 1.070979, 0.0], [-1.470965, 10.82879, 0.0], [-0.008432, 4.878905, 1.541706], [2.892366, 7.020864, 1.541706]]}, "structure_after_relaxing_A": {"symbols": ["O", "O", "O", "O", "O", "O", "O", "O", "O", "O", "O", "O", "In", "In", "Al", "Al", "Al", "Al", "Ga", "Ga"], "cell": [[5.809, 0.0, 0.0], [-2.925066, 11.899769, 0.0], [0.0, 0.0, 3.097557]], "positions": [[0.161857, 1.731198, -0.0], [2.725198, 1.808885, 0.0], [0.069873, 5.792315, -0.0], [2.814061, 6.107454, 0.0], [0.158736, 10.090884, 0.0], [2.722077, 10.168571, 0.0], [4.331696, 0.122377, 1.548778], [1.455444, 3.647594, 1.548778], [4.300313, 3.839782, 1.548778], [-1.416379, 8.059987, 1.548778], [1.42849, 8.252175, 1.548778], [-1.447762, 11.777393, 1.548778], [2.933658, 3.960176, -0.0], [-0.049723, 7.939593, 0.0], [1.29418, 1.700767, 1.548778], [1.589755, 10.199002, 1.548778], [4.345031, 0.993304, 0.0], [-1.461097, 10.906465, -0.0], [0.009934, 4.787924, 1.548778], [2.874, 7.111845, 1.548778]]}}], "superlattice": {"thicknesses_A": {"β-Al₀.₅Ga₁.₅O₃": 10.4, "β-AlIn₀.₅Ga₀.₅O₃": 10.8}, "atoms_held": [2, 5, 9, 12, 16, 19, 22, 25, 29, 32, 36, 39, 44, 47, 50, 53, 58, 61, 64, 67, 71, 74, 78, 81, 85, 88, 93, 96, 100, 103, 107, 110, 113, 116, 121, 124, 127, 130, 135, 138], "structure_before_relaxing_A": {"symbols": ["O", "O", "O", "O", "O", "O", "O", "O", "O", "O", "O", "O", "O", "O", "O", "O", "O", "O", "O", "O", "O", "O", "O", "O", "O", "O", "O", "O", "O", "O", "O", "O", "O", "O", "O", "O", "O", "O", "O", "O", "O", "O", "Al", "Al", "Al", "Al", "Al", "Al", "Al", "Ga", "Ga", "Ga", "Ga", "Ga", "Ga", "Ga", "Ga", "Ga", "Ga", "Ga", "Ga", "Ga", "Ga", "Ga", "Ga", "Ga", "Ga", "Ga", "Ga", "Ga", "O", "O", "O", "O", "O", "O", "O", "O", "O", "O", "O", "O", "O", "O", "O", "O", "O", "O", "O", "O", "O", "O", "O", "O", "O", "O", "O", "O", "O", "O", "O", "O", "O", "O", "O", "O", "O", "O", "O", "O", "O", "O", "In", "In", "In", "In", "In", "In", "In", "Al", "Al", "Al", "Al", "Al", "Al", "Al", "Al", "Al", "Al", "Al", "Al", "Al", "Al", "Ga", "Ga", "Ga", "Ga", "Ga", "Ga", "Ga"], "cell": [[5.809, 0.0, 0.0], [-2.925066, 11.899769, 0.0], [0.0, 0.0, 21.278492]], "positions": [[0.155898, 1.981749, 0.0], [0.155898, 1.981749, 2.982012], [0.155898, 1.981749, 5.964024], [0.155898, 1.981749, 8.946036], [2.794061, 2.137197, 2.982012], [2.794061, 2.137197, 5.964024], [2.794061, 2.137197, 8.946036], [0.035914, 5.950538, 0.0], [0.035914, 5.950538, 2.982012], [0.035914, 5.950538, 5.964024], [0.035914, 5.950538, 8.946036], [2.84802, 5.949231, 2.982012], [2.84802, 5.949231, 5.964024], [2.84802, 5.949231, 8.946036], [0.089873, 9.762572, 0.0], [0.089873, 9.762572, 2.982012], [0.089873, 9.762572, 5.964024], [0.089873, 9.762572, 8.946036], [2.728036, 9.91802, 2.982012], [2.728036, 9.91802, 5.964024], [2.728036, 9.91802, 8.946036], [4.297626, 0.031885, 1.491006], [4.297626, 0.031885, 4.473018], [4.297626, 0.031885, 7.45503], [1.61184, 3.928555, 1.491006], [1.61184, 3.928555, 4.473018], [1.61184, 3.928555, 7.45503], [1.61184, 3.928555, 10.437042], [4.146273, 4.044425, 1.491006], [4.146273, 4.044425, 4.473018], [4.146273, 4.044425, 7.45503], [-1.262339, 7.855344, 1.491006], [-1.262339, 7.855344, 4.473018], [-1.262339, 7.855344, 7.45503], [-1.262339, 7.855344, 10.437042], [1.272094, 7.971214, 1.491006], [1.272094, 7.971214, 4.473018], [1.272094, 7.971214, 7.45503], [-1.413692, 11.867884, 1.491006], [-1.413692, 11.867884, 4.473018], [-1.413692, 11.867884, 7.45503], [-1.413692, 11.867884, 10.437042], [2.977465, 4.0897, 0.0], [2.977465, 4.0897, 2.982012], [2.977465, 4.0897, 5.964024], [2.977465, 4.0897, 8.946036], [-0.093531, 7.810069, 2.982012], [-0.093531, 7.810069, 5.964024], [-0.093531, 7.810069, 8.946036], [1.386395, 1.920402, 1.491006], [1.386395, 1.920402, 4.473018], [1.386395, 1.920402, 7.45503], [1.497539, 9.979367, 1.491006], [1.497539, 9.979367, 4.473018], [1.497539, 9.979367, 7.45503], [1.497539, 9.979367, 10.437042], [4.353545, 1.100213, 0.0], [4.353545, 1.100213, 2.982012], [4.353545, 1.100213, 5.964024], [4.353545, 1.100213, 8.946036], [-1.469611, 10.799557, 2.982012], [-1.469611, 10.799557, 5.964024], [-1.469611, 10.799557, 8.946036], [-0.017654, 4.879998, 1.491006], [-0.017654, 4.879998, 4.473018], [-0.017654, 4.879998, 7.45503], [2.901588, 7.019771, 1.491006], [2.901588, 7.019771, 4.473018], [2.901588, 7.019771, 7.45503], [2.901588, 7.019771, 10.437042], [0.161857, 1.731198, 11.985821], [0.161857, 1.731198, 15.083378], [0.161857, 1.731198, 18.180935], [2.725198, 1.808885, 11.985821], [2.725198, 1.808885, 15.083378], [2.725198, 1.808885, 18.180935], [2.725198, 1.808885, 0.0], [0.069873, 5.792315, 11.985821], [0.069873, 5.792315, 15.083378], [0.069873, 5.792315, 18.180935], [2.814061, 6.107454, 11.985821], [2.814061, 6.107454, 15.083378], [2.814061, 6.107454, 18.180935], [2.814061, 6.107454, 0.0], [0.158736, 10.090884, 11.985821], [0.158736, 10.090884, 15.083378], [0.158736, 10.090884, 18.180935], [2.722077, 10.168571, 11.985821], [2.722077, 10.168571, 15.083378], [2.722077, 10.168571, 18.180935], [2.722077, 10.168571, 0.0], [4.331696, 0.122377, 10.437042], [4.331696, 0.122377, 13.534599], [4.331696, 0.122377, 16.632156], [4.331696, 0.122377, 19.729713], [1.455444, 3.647594, 13.534599], [1.455444, 3.647594, 16.632156], [1.455444, 3.647594, 19.729713], [4.300313, 3.839782, 10.437042], [4.300313, 3.839782, 13.534599], [4.300313, 3.839782, 16.632156], [4.300313, 3.839782, 19.729713], [-1.416379, 8.059987, 13.534599], [-1.416379, 8.059987, 16.632156], [-1.416379, 8.059987, 19.729713], [1.42849, 8.252175, 10.437042], [1.42849, 8.252175, 13.534599], [1.42849, 8.252175, 16.632156], [1.42849, 8.252175, 19.729713], [-1.447762, 11.777393, 13.534599], [-1.447762, 11.777393, 16.632156], [-1.447762, 11.777393, 19.729713], [2.933658, 3.960176, 11.985821], [2.933658, 3.960176, 15.083378], [2.933658, 3.960176, 18.180935], [-0.049723, 7.939593, 11.985821], [-0.049723, 7.939593, 15.083378], [-0.049723, 7.939593, 18.180935], [-0.049723, 7.939593, 0.0], [1.29418, 1.700767, 10.437042], [1.29418, 1.700767, 13.534599], [1.29418, 1.700767, 16.632156], [1.29418, 1.700767, 19.729713], [1.589755, 10.199002, 13.534599], [1.589755, 10.199002, 16.632156], [1.589755, 10.199002, 19.729713], [4.345031, 0.993304, 11.985821], [4.345031, 0.993304, 15.083378], [4.345031, 0.993304, 18.180935], [-1.461097, 10.906465, 11.985821], [-1.461097, 10.906465, 15.083378], [-1.461097, 10.906465, 18.180935], [-1.461097, 10.906465, 0.0], [0.009934, 4.787924, 10.437042], [0.009934, 4.787924, 13.534599], [0.009934, 4.787924, 16.632156], [0.009934, 4.787924, 19.729713], [2.874, 7.111845, 13.534599], [2.874, 7.111845, 16.632156], [2.874, 7.111845, 19.729713]]}, "structure_after_relaxing_A": {"symbols": ["O", "O", "O", "O", "O", "O", "O", "O", "O", "O", "O", "O", "O", "O", "O", "O", "O", "O", "O", "O", "O", "O", "O", "O", "O", "O", "O", "O", "O", "O", "O", "O", "O", "O", "O", "O", "O", "O", "O", "O", "O", "O", "Al", "Al", "Al", "Al", "Al", "Al", "Al", "Ga", "Ga", "Ga", "Ga", "Ga", "Ga", "Ga", "Ga", "Ga", "Ga", "Ga", "Ga", "Ga", "Ga", "Ga", "Ga", "Ga", "Ga", "Ga", "Ga", "Ga", "O", "O", "O", "O", "O", "O", "O", "O", "O", "O", "O", "O", "O", "O", "O", "O", "O", "O", "O", "O", "O", "O", "O", "O", "O", "O", "O", "O", "O", "O", "O", "O", "O", "O", "O", "O", "O", "O", "O", "O", "O", "O", "In", "In", "In", "In", "In", "In", "In", "Al", "Al", "Al", "Al", "Al", "Al", "Al", "Al", "Al", "Al", "Al", "Al", "Al", "Al", "Ga", "Ga", "Ga", "Ga", "Ga", "Ga", "Ga"], "cell": [[5.809, 0.0, 0.0], [-2.925066, 11.899769, 0.0], [0.0, 0.0, 21.278492]], "positions": [[0.199053, 1.873857, -0.124052], [0.168588, 1.971173, 2.951897], [0.155898, 1.981749, 5.964024], [0.212481, 1.87593, 9.033975], [2.785876, 2.115956, 2.982626], [2.794061, 2.137197, 5.964024], [2.771872, 2.077006, 8.978417], [0.052167, 5.792181, -0.038195], [0.035153, 5.938728, 2.960152], [0.035914, 5.950538, 5.964024], [0.058446, 5.977734, 8.949944], [2.814945, 5.900169, 3.006341], [2.84802, 5.949231, 5.964024], [2.821765, 5.904451, 8.947128], [0.128029, 10.025609, -0.09722], [0.100769, 9.78523, 2.978525], [0.089873, 9.762572, 5.964024], [0.101707, 9.810564, 8.936168], [2.72228, 9.990862, 2.971015], [2.728036, 9.91802, 5.964024], [2.720136, 10.003568, 8.979614], [4.307794, 0.085983, 1.457632], [4.297626, 0.031885, 4.473018], [4.306418, 0.059331, 7.473386], [1.601401, 3.873163, 1.475728], [1.61184, 3.928555, 4.473018], [1.601719, 3.909071, 7.452958], [1.538848, 3.776066, 10.339897], [4.116971, 4.00321, 1.514303], [4.146273, 4.044425, 4.473018], [4.152067, 4.031833, 7.424423], [-1.379574, 7.892135, 1.689057], [-1.262339, 7.855344, 4.473018], [-1.268917, 7.850009, 7.421514], [-1.338534, 7.931898, 10.235974], [1.343917, 8.038332, 1.600917], [1.272094, 7.971214, 4.473018], [1.279407, 7.982088, 7.446429], [-1.42058, 11.823, 1.40867], [-1.413692, 11.867884, 4.473018], [-1.406874, 11.854887, 7.461953], [-1.423333, 11.843711, 10.533157], [2.937315, 3.999077, 0.045987], [2.962785, 4.046801, 3.006118], [2.977465, 4.0897, 5.964024], [2.95571, 4.019293, 8.874366], [-0.086521, 7.834527, 3.037545], [-0.093531, 7.810069, 5.964024], [-0.076165, 7.867511, 8.868659], [1.373261, 1.852904, 1.432462], [1.386395, 1.920402, 4.473018], [1.375754, 1.88145, 7.481762], [1.566919, 10.06902, 1.433909], [1.497539, 9.979367, 4.473018], [1.505411, 10.021505, 7.472624], [1.557283, 10.091736, 10.518221], [4.354206, 1.08257, -0.090811], [4.357883, 1.100646, 2.977056], [4.353545, 1.100213, 5.964024], [4.362977, 1.099869, 8.99552], [-1.450792, 10.817413, 2.955324], [-1.469611, 10.799557, 5.964024], [-1.454543, 10.83406, 8.993947], [-0.035686, 4.805371, 1.506073], [-0.017654, 4.879998, 4.473018], [-0.02007, 4.887749, 7.458589], [2.868002, 6.955093, 1.52021], [2.901588, 7.019771, 4.473018], [2.898985, 7.007338, 7.460211], [2.886236, 7.052988, 10.379866], [0.166942, 1.809684, 12.013932], [0.161857, 1.731198, 15.083378], [0.159504, 1.793557, 18.171527], [2.745965, 1.876086, 11.976804], [2.725198, 1.808885, 15.083378], [2.735812, 1.842278, 18.187269], [2.759622, 2.05536, -0.062813], [0.043822, 5.737931, 11.99054], [0.069873, 5.792315, 15.083378], [-0.000646, 5.731415, 18.207785], [2.840547, 6.153727, 11.993625], [2.814061, 6.107454, 15.083378], [2.764598, 6.099479, 18.153973], [2.822015, 5.930143, -0.035605], [0.131363, 10.027384, 12.033014], [0.158736, 10.090884, 15.083378], [0.155417, 10.056605, 18.175941], [2.761666, 10.091868, 12.067494], [2.722077, 10.168571, 15.083378], [2.732503, 10.152081, 18.156299], [2.756868, 10.093544, -0.122058], [4.314329, 0.100377, 10.53478], [4.331745, 0.113845, 13.537452], [4.331696, 0.122377, 16.632156], [4.32521, 0.079455, 19.6475], [1.484816, 3.663276, 13.522264], [1.455444, 3.647594, 16.632156], [1.534958, 3.734225, 19.8234], [4.219736, 3.963699, 10.236712], [4.295183, 3.821891, 13.516566], [4.300313, 3.839782, 16.632156], [4.169102, 3.92153, 19.932485], [-1.405992, 8.054513, 13.519309], [-1.416379, 8.059987, 16.632156], [-1.46118, 7.99727, 19.732888], [1.333509, 8.07034, 10.324083], [1.398958, 8.234598, 13.520962], [1.42849, 8.252175, 16.632156], [1.404979, 8.18933, 19.732895], [-1.438028, 11.807676, 13.548896], [-1.447762, 11.777393, 16.632156], [-1.425976, 11.83532, 19.687115], [2.977839, 4.037429, 11.92154], [2.933658, 3.960176, 15.083378], [2.960135, 3.994744, 18.226184], [-0.096664, 7.862621, 11.920946], [-0.049723, 7.939593, 15.083378], [-0.06568, 7.881082, 18.19703], [-0.12039, 7.878935, 0.030909], [1.366264, 1.808162, 10.518402], [1.308793, 1.740558, 13.557657], [1.29418, 1.700767, 16.632156], [1.359481, 1.787553, 19.671546], [1.568357, 10.168471, 13.564707], [1.589755, 10.199002, 16.632156], [1.567342, 10.138584, 19.663759], [4.359908, 1.041954, 12.032056], [4.345031, 0.993304, 15.083378], [4.356668, 1.017992, 18.154223], [-1.455486, 10.899044, 12.036472], [-1.461097, 10.906465, 15.083378], [-1.453735, 10.892674, 18.16991], [-1.46064, 10.895138, -0.097856], [0.00603, 4.824295, 10.382129], [0.013666, 4.765979, 13.544728], [0.009934, 4.787924, 16.632156], [-0.023553, 4.722682, 19.77031], [2.866586, 7.131824, 13.545881], [2.874, 7.111845, 16.632156], [2.837336, 7.020066, 19.751236]]}}, "run_times": ["r²SCAN relaxation of a strained layer in the DFT code (20 atoms): 44 s on 16 vCPUs (AMD EPYC).", "r²SCAN bands and permittivity of a strained layer in the DFT code (20 atoms): 293 s on 16 vCPUs (AMD EPYC).", "r²SCAN, HSE06, dielectric-dependent hybrid and spin–orbit levels of a strained layer in the DFT code (20 atoms): 68 s on 16 vCPUs (AMD EPYC).", "r²SCAN relaxation of a strained layer in the DFT code (20 atoms): 21 s on 16 vCPUs (AMD EPYC).", "r²SCAN bands and permittivity of a strained layer in the DFT code (20 atoms): 108 s on 16 vCPUs (Intel Xeon).", "r²SCAN, HSE06, dielectric-dependent hybrid and spin–orbit levels of a strained layer in the DFT code (20 atoms): 52 s on 16 vCPUs (AMD EPYC).", "r²SCAN relaxation of the superlattice (140 atoms): 137 s on 16 vCPUs (Intel Xeon)."]}